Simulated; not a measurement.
{"formula": "Sr2NiScPO3", "space_group": "P4/nmm", "property": "relaxed structure and formation energy", "method": {"name": "r²SCAN", "program": "dft", "known_error": "On oxides and halides in our tests, it missed measured formation enthalpies by 0.07 eV per atom and volumes by 1% on average. Its competing phases and elements may have used any of our builds. Put on one zero, their energies agreed within 0.13 meV per atom in nine of ten, but about one magnetic run in fifty ended in another state."}, "notes": ["A learned potential took the relaxation's first steps, and DFT finished it. No distortion of lower symmetry was looked for, except any that an order of spins or orbitals brings, so the crystal may be unstable against one.", "The hull is built from a list of measured and predicted phases of these elements, in the same method. Most of those were relaxed by a learned potential and then loosely by DFT, which in a few left the potential's cell as it was.", "In our tests the cohesive energies of 22 transition metals missed by 0.4 eV per atom on average, and a compound carries its elements' errors in proportion.", "The states at the Fermi level are averaged over about 0.1 eV.", "A label such as Sr1 counts that element's sites, in the structure's order.", "Our list of phases has no other structure of this formula, so none was compared.", "The relaxed crystal is itself among the listed phases, one from the Materials Project."], "structure": {"origin_choice": 2, "cell": {"a": 4.032, "c": 15.245}, "sites": [["Sr", "2c", 0.25, 0.25, 0.1766], ["Sr", "2c", 0.25, 0.25, 0.4111], ["Ni", "2a", 0.75, 0.25, 0], ["Sc", "2c", 0.25, 0.25, 0.699], ["P", "2c", 0.25, 0.25, 0.9333], ["O", "2c", 0.25, 0.25, 0.5691], ["O", "4f", 0.75, 0.25, 0.2789]], "relaxed_in": "r²SCAN", "before_relaxation": {"source": "a calculated one from the Open Quantum Materials Database", "space_group": "P4/nmm", "origin_choice": 2, "cell": {"a": 4.044, "c": 15.075}, "sites": [["Sr", "2c", 0.25, 0.25, 0.1722], ["Sr", "2c", 0.25, 0.25, 0.41], ["Ni", "2a", 0.75, 0.25, 0], ["Sc", "2c", 0.25, 0.25, 0.7016], ["P", "2c", 0.25, 0.25, 0.9392], ["O", "2c", 0.25, 0.25, 0.5698], ["O", "4f", 0.75, 0.25, 0.2757]]}}, "values": {"formation_energy_eV_per_atom": -2.624, "energy_above_hull_meV_per_atom": 0, "cohesive_energy_eV_per_atom": 5.65, "band_gap_eV": 0.0, "states_at_fermi_level_per_eV_per_atom": 0.18, "unenhanced_sommerfeld_coefficient_mJ_per_K2_per_mol_of_atoms": 0.41, "density_g_per_cm3": 4.79, "volume_Å3_per_atom": 15.49, "magnetic_order": "none", "dimensions_of_bonding": 3, "is_polar": false, "nearest_neighbours_Å": {"Sc–O": 1.98, "Ni–P": 2.26, "Sr–O": 2.41}, "neighbours": {"Sr1": "4 O at 2.55 Å and 4 P at 3.31 Å [SrO₄P₄ square antiprism; 1 more P at 3.71 Å]", "Sr2": "9 O (1 at 2.41, 4 at 2.85 and 4 at 2.87 Å)", "Ni": "4 P at 2.26 Å [NiP₄ tetrahedron, angles 102 to 126°]", "Sc": "5 O (1 at 1.98 and 4 at 2.04 Å) [ScO₅ square pyramid]", "P": "4 Ni at 2.26 Å and 4 Sr at 3.31 Å", "O1": "1 Sc at 1.98 Å and 5 Sr (1 at 2.41 and 4 at 2.87 Å)", "O2": "2 Sc at 2.04 Å (161° apart) and 4 Sr (2 at 2.55 and 2 at 2.85 Å)"}, "shortest_distances_of_other_pairs_Å": {"Ni–Ni": 2.85, "Sr–Sc": 3.31, "Sr–Ni": 3.36, "Sr–Sr": 3.57}, "lowest_mixture_of_other_formulas": [{"formula": "SrSc2O4", "space_group": "Pnma", "share_of_atoms": 0.438, "formation_energy_eV_per_atom": -3.647, "structure_is_from": "the Materials Project"}, {"formula": "SrNi5P3", "space_group": "Cmcm", "share_of_atoms": 0.225, "formation_energy_eV_per_atom": -0.764, "structure_is_from": "the Materials Project"}, {"formula": "SrO", "space_group": "Fm-3m", "share_of_atoms": 0.221, "formation_energy_eV_per_atom": -2.976, "structure_is_from": "the Materials Project"}, {"formula": "SrP", "space_group": "P-62m", "share_of_atoms": 0.093, "formation_energy_eV_per_atom": -1.251, "structure_is_from": "the Materials Project"}, {"formula": "Sr3(PO4)2", "space_group": "R-3m", "share_of_atoms": 0.023, "formation_energy_eV_per_atom": -3.162, "structure_is_from": "the Materials Project"}], "energy_above_that_mixture_meV_per_atom": -8}, "measured": ["Measured: band gap 0 eV (a metal, no gap)."], "notes_on_the_results": {"notes": ["Through its 4 P and 4 O, Sr1 shares faces with 5 Sr, edges with 4 Ni and 4 Sc, and corners with 8 Sr and 8 Ni. Through its 9 O, Sr2 shares faces with 5 Sr and 4 Sc, edges with 4 Sr, and corners with 8 Sr and 1 Sc. Through its 4 P, Ni shares edges with 4 Sr and 4 Ni, and corners with 8 Sr and 4 Ni (Ni–P–Ni 126°). Through its 5 O, Sc shares faces with 4 Sr, edges with 4 Sr, and corners with 1 Sr and 4 Sc (Sc–O–Sc 161°).", "The formation energy is relative to fcc Sr (ferromagnetic in r²SCAN, unlike the real metal; the moments lower that metal by about 8 meV per Sr atom), ferromagnetic fcc Ni, hcp Sc (ferromagnetic in r²SCAN, unlike the real metal; the moments lower that metal by about 40 meV per Sc atom), black P (measured enthalpies usually start from red P or else from white P, which lies higher) and O₂ molecules.", "No lower state came from starting with parallel or opposed spins."]}, "run_times": {"relaxation_and_ground_state": ["r²SCAN single point, 5 runs (16 atoms): from 9 s (196 k-points, light settings) to 17 s (392 k-points) on 4 vCPUs (AMD EPYC), summing to 68 s.", "r²SCAN single point, 6 runs (spin-polarised, light settings): from 8 s (16 atoms, 196 k-points) to 40 s (32 atoms, 128 k-points) on 16 vCPUs (AMD EPYC), summing to 1.9 min.", "r²SCAN relaxation (16 atoms, 243 k-points, 6 steps): 13 s on 16 vCPUs (AMD EPYC).", "r²SCAN single point with band energies (16 atoms, 196 k-points, bands at 103 k-points): 13 s on 16 vCPUs (AMD EPYC).", "Together these used 42 vCPU-minutes."]}}